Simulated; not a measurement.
{"formula": "ZnSiP2", "space_group": "I-42d", "property": "the elastic constants, and the bulk, shear and Young's moduli, in a hybrid", "method": {"name": "small strains in a hybrid, starting from the crystal as relaxed in HSEsol", "program": "dft", "run_in": "HSEsol", "as_run": ["The DFT code strained the relaxed crystal in HSEsol. Its stresses are corrected for a coarse k-mesh by runs of r²SCAN."], "in_general": "The crystal is strained slightly along each independent direction, in the hybrid that relaxed it and its own magnetic order. Each cell's atoms are relaxed on a coarse k-mesh, and r²SCAN's change of stress on a fine one corrects for that, except in a magnetic or correlated insulator, or where a strain nearly closes r²SCAN's gap. The moduli are Hill's means at 0 K. The DFT code relaxes the crystal and each strained cell's atoms, and gives the stresses. Our own scripts combine them and fit the constants."}, "notes": ["The DFT code strained the relaxed crystal in HSEsol. Its stresses are corrected for a coarse k-mesh by runs of r²SCAN."], "structure": {"cell": {"a": 5.357, "c": 10.407}, "sites": [["Zn", "4a", 0, 0, 0], ["Si", "4b", 0, 0, 0.5], ["P", "8d", 0.2678, 0.25, 0.125]], "relaxed_in": "HSEsol", "starting_structure": "a calculated one from the Open Quantum Materials Database"}, "values": {"bulk_modulus_in_GPa": 98, "shear_modulus_in_GPa": 59, "Young's_modulus_in_GPa": 148}, "notes_on_the_results": {"notes": ["Elastic constants in GPa (atoms relaxed under strains of about 1%, x along a and y in the plane of a and b): C₁₁ = 153, C₁₂ = 66.8, C₁₃ = 72.4, C₃₃ = 151, C₄₄ = 76.8, C₆₆ = 74.6.", "A polycrystal, by Hill's mean: bulk modulus 97.9 GPa, shear modulus 59.4 GPa, Young's modulus 148 GPa, Poisson's ratio 0.25.", "Held at the hybrid's lattice and not its own, and with its atoms relaxed, r²SCAN gives a bulk modulus of 99.1 GPa and a shear modulus of 60.5 GPa."]}, "run_times": {"this_calculation": ["r²SCAN relaxation in a fixed cell for the elastic constants, 3 runs (8 atoms, 147 k-points): from 9 s (3 steps) to 14 s (4 steps) on 4 vCPUs (AMD EPYC), summing to 37 s.", "r²SCAN relaxation in a fixed cell for the elastic constants, 2 runs (8 atoms, 147 k-points, 5 steps): 6 to 12 s each on 16 vCPUs.", "HSEsol relaxation in a fixed cell for the elastic constants, 4 runs (8 atoms, 32 k-points, 2 steps): 26 to 48 s each on 16 vCPUs, summing to 2.3 min.", "r²SCAN single point for the elastic constants, 8 runs (8 atoms): from 4 s (32 k-points) to 7 s (147 k-points) on 4 vCPUs (AMD EPYC), summing to 43 s.", "Together these used 47 vCPU-minutes."]}}